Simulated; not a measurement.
{"formula": "C12H16CoN2O8", "space_group": "Imm2", "property": "lattice thermal conductivity", "of": {"temperature_K": 600}, "method": {"name": "the phonons' Boltzmann equation by relaxation times, with three-phonon and isotope scattering but none by spins, and wave-like tunnelling between branches, on forces from r²SCAN+rVV10", "program": "The DFT code and phono3py 4.13, with our own scripts for the force constants", "known_error": "In our tests near 300 K, some in PBEsol, crystals that were too anharmonic for this method or had imaginary modes came out at 0.3 to 4 times the measured value."}, "notes": ["Hydrogen's zero-point motion is large, and its effect on the force constants is left out. An element's sites are numbered in the order in which the structure lists them.", "Wavevectors q are in the reciprocal axes of the conventional cell. After ≡ comes the shortest equivalent one.", "The remaining notes are on the crystal's structure and ground state.", "Without a U, the gap in r²SCAN+rVV10 of a compound with moments on an open d shell can be several times too narrow.", "r²SCAN+rVV10 can choose the wrong magnetic order, or give one to a crystal that really has none."], "caution": "Some of these results are doubtful; see the notes after them.", "values": {"conductivity_W_per_m_K": null}, "structure": {"cell": {"a": 9.365, "b": 10.174, "c": 7.109}, "sites": [["N", "2a", 0, 0, -0.012], ["N", "2a", 0, 0, 0.381], ["H", "4c", 0.2205, 0, 0.0072], ["H", "4c", 0.2215, 0, 0.3593], ["H", "4d", 0, 0.2572, 0.3971], ["H", "4d", 0, 0.3777, 0.695], ["H", "8e", 0.1454, 0.2106, 0.7952], ["H", "8e", 0.2378, 0.1594, 0.6172], ["Co", "2a", 0, 0, 0.6846], ["C", "4c", 0.1217, 0, 0.0866], ["C", "4c", 0.1219, 0, 0.2818], ["C", "4d", 0, 0.3509, 0.0479], ["C", "4d", 0, 0.3637, 0.3955], ["C", "4d", 0, 0.4313, 0.2251], ["C", "4d", 0, 0.4318, 0.5644], ["O", "8e", 0.1192, 0.3181, 0.9801], ["O", "8e", 0.1518, 0.1443, 0.6949]], "relaxed_in": "r²SCAN+rVV10", "starting_structure": "a measured one from the Crystallography Open Database"}, "ground_state": {"method": "r²SCAN+rVV10", "program": "dft", "energy_above_hull_meV_per_atom": 151, "magnetic_order": "antiferromagnetic"}, "notes_on_the_results": {"notes": ["The conductivity isn't settled, since the fitted force constants give imaginary phonons, among them one of 26i cm⁻¹ at the zone-boundary point q = (0, 0, 1) ≡ (0, 1, 0) (in the Brillouin zone of Imm2), with 51% of its kinetic energy on O (37% on O1 and 15% on O2), 38% on C (18% on C4) and 11% on H, so the crystal may be unstable at 0 K in this method, though the error from the fit or the k-points can be as large in a soft mode.", "With the imaginary modes simply left out, phono3py gives 1.7 W/(m K) at 600 K, as a mean over directions, with principal values from 1.5 to 2.0. That is by relaxation times and tunnelling, and without four-phonon scattering. It may be far off, and counts as no value. In our test in DFT, five real crystals with modes of up to 110i cm⁻¹ came out at 0.3 to 1.9 times their measured conductivities.", "The forces are those of the antiferromagnetic state that was calculated, at 0 K. Its spins then have less symmetry than the crystal, so the fit averages the force constants over their domains, and misses the harmonic forces by 1.3%. Heat that the spins carry is left out, and so is their scattering of phonons. That scattering would lower the lattice's part, above all where the spins are disordered. In our test at 300 K, MnF₂, MnO and MnTe, and NiO and Fe₂O₃ with a U, came out at 0.7 to 1.4 times their measured conductivities, but Cr₂O₃ at 3.4 times.", "Its harmonic spectrum, by frozen waves, leaves it unsettled whether any mode is imaginary. The lowest came out at 21i cm⁻¹ at the zone-boundary point q = (0, 0, 1) ≡ (0, 1, 0).", "The remaining notes are on the crystal's structure and ground state.", "In its magnetic order, a distortion strains the crystal by up to 0.4% and shifts atoms by up to 0.01 Å, which is averaged out in the structure that is given."]}, "run_times": {"this_property": ["Drawing of randomly displaced supercells: 11 s on 4 vCPUs (Intel Xeon).", "r²SCAN+rVV10 single point, 40 runs (spin-polarised): from 88 s (234 atoms, 4 k-points) to 14 min (390 atoms, 2×2×2 k-mesh) on 16 vCPUs, summing to 2.5 h.", "PBEsol+U single point, 2 runs (78 atoms, 16 k-points, spin-polarised): 18 to 22 s each on 16 vCPUs (AMD EPYC).", "PBEsol+U search for the lowest filling of the orbitals (78 atoms, 4 k-points, spin-polarised, light settings): 3.5 min on 4 vCPUs (AMD EPYC).", "PBEsol+U relaxation, 2 runs (78 atoms, spin-polarised): 53 s (16 k-points, 10 steps) and 59 s (60 k-points, 2 steps) on 16 vCPUs (AMD EPYC).", "PBEsol+U single point with band energies, 2 runs (78 atoms, 60 k-points, spin-polarised): 2.0 min (bands at 52 k-points) and 2.1 min (bands at 50 k-points) on 16 vCPUs (AMD EPYC).", "PBEsol+U DFPT permittivity and Born charges with their ground state (78 atoms, 30 k-points, 36-point k-mesh for the field's response in a reduced basis, spin-polarised): 9.6 min on 32 vCPUs (AMD EPYC).", "phono3py, harmonic phonons, after a fit of force constants to given forces (39 atoms, 150 q-points): 11 min on 16 vCPUs (AMD EPYC).", "phono3py, phonon Boltzmann transport by relaxation times with three-phonon scattering, after a fit of force constants to given forces (39 atoms, 150 q-points): 15 min on 16 vCPUs (AMD EPYC).", "Together these used 55 vCPU-hours."]}}